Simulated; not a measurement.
{"formula": "LaAg2Zn4", "space_group": "I4/mmm", "property": "optical response and colour of a metal", "method": {"name": "r²SCAN", "program": "dft", "known_error": "In our tests on 21 metals, its reflectance near 633 nm missed the measured one by 4 percentage points in the median, but by 19 to 28 in copper, TiN and AuAl₂, and in an earlier test by 38 in VN."}, "notes": ["The spectrum is that of independent particles, without local fields or spin–orbit coupling. The free electrons' damping isn't calculated, but taken as 0.1 eV. The transitions between bands are smeared by 0.1 eV, and their lifetimes, which would smooth peaks and dips, are left out.", "A reflectance is a flat surface's at normal incidence, and the colour is that of its mirror reflection in daylight. They and ε are means over polarisations. The film is free-standing and has that mean ε, and the sunlight is AM1.5G. The sphere is far smaller than the wavelength, and a value for a range is a mean over photon energy.", "r²SCAN puts the filled d bands of Ag too high, so any transitions from them begin too low, in a true metal by some tenths of an eV. r²SCAN misplaces the f levels of La, so the transitions from or to them are unreliable.", "The lowest plasmon is taken as the first energy at which ε₁ rises through zero with an ε₂ under 2, or under 5 if that zero is sharp. The strongest peak of energy loss can lie far higher. Over 8 eV ε₁ often grazes zero, so the plasmon can be many eV wide, and another zero could have counted. Its energy hasn't been tested against measurement."], "structure": {"cell": {"a": 6.829, "c": 5.424}, "sites": [["La", "2a", 0, 0, 0], ["Ag", "4d", 0, 0.5, 0.25], ["Zn", "8h", 0.3129, 0.3129, 0]], "relaxed_in": "r²SCAN", "starting_structure": "a calculated one from the Alexandria database"}, "values": {"unscreened_plasma_energy_of_free_electrons_eV": 4.81, "least_unscreened_plasma_energy_over_polarisations_eV": 4.44, "polarisation_of_plasmon_and_onset": "along c", "lowest_plasmon_eV": 11.38, "interband_onset_eV": null, "reflectance_percent": {"450 nm": 68, "550 nm": 66, "633 nm": 62, "650 nm": 63}, "permittivity_at_633_nm": {"ε1": -5.4, "ε2": 28}, "interband_ε2": {"0.5 eV": 33, "0.75 eV": 36, "1 eV": 23, "1.25 eV": 40, "1.5 eV": 36, "2 eV": 28, "3 eV": 9.4, "5 eV": 5.3}, "plasmonic_quality_−ε1/ε2_at_633_nm": 0.19, "colour_CIELAB": {"L*": 85, "a*": -2, "b*": -2, "C*": 3}, "sunlight_absorbed_by_an_opaque_piece_percent": 35, "daylight_through_a_10_nm_film_percent": 16, "width_of_hyperbolic_range_eV": 0.0, "absorption_of_a_small_sphere_in_water_um2_per_um3": {"400 to 700 nm": 13, "700 to 1350 nm": 4.1}, "mean_interband_ε2_from_800_to_2500_nm": 34}, "ground_state": {"method": "r²SCAN", "program": "dft", "energy_above_hull_meV_per_atom": 34, "magnetic_order": "none"}, "notes_on_the_results": {"notes": ["The free electrons' plasma energy is 4.81 eV (4.4 across c and 5.5 along c). The plasmon is given for light polarised along c, where the crystal conducts best. With the transitions between bands, the lowest plasmon lies at 11.38 eV, where that polarisation's ε₁ rises through zero and ε₂, with the free electrons' part, is 1.0.", "Up to 8 eV, the mean ε₂ of the transitions between bands has local peaks of 40 at 0.6 eV and 42 at 1.4 eV. For light polarised along c, the ε₂ of the transitions between bands is already over 1 at 0.3 eV, the lowest energy that is looked at, so no onset is given. A clear window, in which it stays under 1 just above the plasmon, is looked for only where the plasmon lies under 5 eV.", "At 633 nm, depending on the polarisation, it reflects 64% across c and 59% along c, a contrast of 6 points by the unrounded values.", "The absorption of a small sphere of it in water has no strong, clear peak between 0.5 and 5 eV, but rises to 97 μm² per μm³ by 5 eV. The sphere's plasmon needs ε₁ near −3.5 and a small ε₂.", "From 0.89 eV to 1.41 eV, ε₁ is negative for one polarisation and positive for another. But to count as hyperbolic it has to be larger in size than ε₂ in both, and no such range is 0.05 eV wide. Within that stretch it comes nearest at 1.01 eV, where ε is 14 + 28i across c and −11 + 21i along c."]}, "run_times": {"this_property": ["r²SCAN single point with independent-particle optics (7 atoms, 8×8×8 k-mesh, 100 bands, k·p interpolation between the k-points): 64 s on 4 vCPUs (AMD EPYC)."]}}